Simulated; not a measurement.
{"material": "MgB₂ on ZnO(000-1)", "family": "contacts to zinc oxide and gallium oxide", "design": {"semiconductor": "ZnO", "face": "(000-1)", "contact": "MgB2"}, "name": "MgB₂ on ZnO(000-1)", "semiconductor": "ZnO", "semiconductor_face": "(000-1)", "contact": "MgB2", "contact_structure": "relaxed from COD 1000026", "contact_space_group": "P6/mmm", "spin": "none, so any magnetic order is left out", "terminating_element": null, "segregated_element": null, "method": "Periodic cells of alternating semiconductor and contact, each with two interfaces and its own orientation of the contact, which takes the strain. The learned potential PET-MAD chose each cell's endings and arrangement. Our DFT code then relaxed all but the semiconductor's middle in r²SCAN (PAW, 480 eV). A barrier joins r²SCAN's Fermi level to the bulk's HSE06 band edges through the electrostatic potential in that middle, with spin–orbit coupling in the valence edge. It is the named face's, and the interface energy is the mean of that face's and the opposite one's. The interface energy is against the bulk semiconductor and the strained contact, whose strain energy is the learned potential's, at the chemical potentials given, which are in the middle of any range that is left free, and against the pure element for any added atoms. That with no reservoir has each cell at the potentials that favour it least, of those that the two crystals allow. A relaxation has settled once its forces are under 0.12 eV/Å and the next step promises under 0.03 eV, or once they are under 0.35 eV/Å and two steps have gained under 0.03 eV.", "check_against_measurements": {"summary": "This method failed its comparison with measurements on such contacts. Against published electron barriers of 28 contacts on ZnO and β-Ga₂O₃, it was 0.57 eV off (root mean square), and 0.28 eV too low on average. The difference between two contacts was 0.75 eV off, which is worse than the 0.25 eV of predicting none, as it makes barriers vary with the metal far more than measured ones do. Compounds and interface energies are unchecked. That comparison came before the search was made to favour stoichiometric faces, and a rerun of most of its cases was still worse than predicting none. The calculated gaps of ZnO and β-Ga₂O₃ are only 2.50 and 4.19 eV, against a measured 3.35 (as quoted in Allen's thesis, University of Canterbury, 2008) and 4.88 (as quoted by Mock et al., Physical Review B 96, 245205, 2017), so hole barriers are probably too low. So these values are this method's, and aren't known to be a real contact's.", "properties": {}}, "notes": ["on this polar face the barrier is rough, as the potential's slope in the semiconductor's middle is followed in a straight line to the face", "every interface is clean and at 0 K; the search lets the outer 3 to 4 Å of each crystal mix, which for a reactive metal can take up most or all of the contact, as that may be only 11 Å thick", "the search is short and can miss the lowest arrangement, and the barriers have no image lowering or band bending", "the k-mesh is shifted to leave out the zone's centre, so states at a band's very edge aren't sampled; a negative barrier means that the Fermi level lies in the band, and its size is rough", "VASP supplied the band edges' small steps from the k-mesh to the true extrema, and the spin–orbit shift", "in choosing the cells, any more or less O than a stoichiometric face has was priced at whichever end of the semiconductor's range of chemical potentials favours it least", "the search could add or remove outer atoms, so the element that meets the contact needn't be the one that usually ends this face"], "caution": "Some of these results are doubtful; see the notes after them.", "electron_barrier_eV": -0.22, "hole_barrier_eV": 2.72, "hse06_band_gap_eV": 2.5, "interface_energy_J_per_m2": -2.68, "interface_energy_with_no_reservoir_J_per_m2": -0.6, "values_are": "means over the cells", "cells_without_a_result": 0, "barrier_standard_error_eV": 0.35, "barrier_standard_error_is": "from these cells' scatter", "chemical_potentials_against_the_elements_eV": {"Zn": -1.64, "O": -1.64, "Mg": -0.27, "B": -0.14}, "cells": [{"contact_face": "(0001)", "contact_strains_percent": [5.5, 5.5], "area_angstrom2": 27.3, "formula": "B24Mg17O27Zn24", "electron_barrier_eV": -0.57, "hole_barrier_eV": 3.06, "interface_energy_J_per_m2": -2.79, "rough_electron_barrier_at_the_opposite_face_eV": 0.34, "depth_of_the_deepest_atom_whose_bonding_differs_from_the_bulks_angstrom": 5.6, "k_mesh": [6, 6, 1], "largest_force_eV_per_angstrom": 0.06, "relaxation_settled": true, "thickest_mixed_layer_angstrom": 1.3, "contact_atoms": 41, "contact_atoms_over_3.6_angstrom_from_the_semiconductors": 27, "structure_from_the_learned_potential": {"lattice_angstrom": [[4.858, 2.805, 0.0], [-4.858, 2.805, 0.0], [3.037, 1.698, 39.219]], "species": ["B", "B", "B", "B", "B", "B", "Mg", "Mg", "Mg", "O", "O", "O", "Mg", "Mg", "O", "O", "O", "Zn", "Zn", "Zn", "Zn", "Zn", "Zn", "O", "O", "O", "Zn", "Zn", "Zn", "O", "O", "O", "Zn", "Zn", "Zn", "O", "O", "O", "Zn", "Zn", "Zn", "O", "O", "O", "Zn", "Zn", "Zn", "O", "O", "O", "Zn", "Zn", "Zn", "O", "O", "O", "Zn", "Zn", "Zn", "O", "O", "O", "Mg", "Mg", "Mg", "B", "B", "B", "B", "B", "B", "Mg", "Mg", "Mg", "B", "B", "B", "B", "B", "B", "Mg", "Mg", "Mg", "B", "B", "B", "B", "B", "B", "Mg", "Mg", "Mg"], "cartesian_positions_angstrom": [[-4.648, 1.089, -14.633], [-1.406, 1.084, -14.634], [-1.401, 2.95, -14.623], [0.202, 0.144, -14.621], [-3.027, 0.157, -14.622], [1.831, 1.086, -14.598], [0.295, 1.957, -12.71], [-3.037, 2.118, -12.711], [3.379, 1.976, -12.682], [0.086, 0.074, -11.697], [-1.268, 2.876, -11.772], [-3.024, 0.306, -11.771], [-4.632, 0.991, -10.512], [-1.479, 1.14, -10.512], [0.036, 2.159, -9.298], [-1.109, -0.616, -9.125], [-2.992, 1.794, -9.299], [0.684, 0.421, -9.039], [-1.255, 3.163, -8.111], [2.08, 2.986, -8.11], [-1.63, 2.815, -5.753], [-0.016, -0.006, -5.154], [1.62, 2.797, -5.752], [1.625, 0.945, -4.923], [-1.637, 0.966, -4.912], [0.012, 3.715, -4.911], [1.619, 0.935, -2.929], [-1.619, 0.935, -2.929], [0.0, 3.74, -2.929], [-1.619, 2.805, -2.296], [0.0, 0.0, -2.296], [1.619, 2.805, -2.296], [-1.619, 2.805, -0.316], [0.0, 0.0, -0.316], [1.619, 2.805, -0.316], [1.619, 0.935, 0.316], [-1.619, 0.935, 0.316], [0.0, 3.74, 0.316], [1.619, 0.935, 2.296], [-1.619, 0.935, 2.296], [0.0, 3.74, 2.296], [-1.619, 2.805, 2.929], [0.0, 0.0, 2.929], [1.619, 2.805, 2.929], [-1.621, 2.801, 4.891], [-0.001, -0.004, 4.891], [1.618, 2.801, 4.891], [1.618, 0.932, 5.549], [-1.62, 0.932, 5.549], [-0.001, 3.737, 5.549], [3.237, 3.733, 7.501], [-3.241, 3.733, 7.501], [-0.002, 3.733, 7.501], [1.618, 2.799, 8.171], [-0.002, 5.604, 8.171], [-1.621, 2.799, 8.171], [-1.62, 2.794, 10.116], [1.619, 2.794, 10.116], [-0.001, 5.599, 10.116], [-0.001, 3.731, 10.81], [3.238, 3.731, 10.81], [-3.239, 3.731, 10.81], [-3.236, 3.722, 12.757], [3.242, 3.722, 12.757], [0.003, 3.722, 12.757], [0.003, 5.594, 14.251], [1.623, 2.789, 14.251], [1.625, 4.658, 14.252], [-1.616, 2.789, 14.251], [-1.614, 4.658, 14.252], [0.006, 1.853, 14.252], [3.243, 3.724, 16.017], [0.004, 3.724, 16.017], [-3.235, 3.724, 16.017], [-1.612, 4.657, 17.703], [0.007, 1.852, 17.704], [1.627, 4.658, 17.704], [1.625, 2.788, 17.707], [-1.613, 2.788, 17.707], [0.006, 5.593, 17.706], [3.245, 3.721, 19.447], [0.006, 3.721, 19.447], [-3.233, 3.721, 19.447], [-1.61, 4.654, 21.169], [0.009, 1.848, 21.173], [1.628, 4.655, 21.173], [1.627, 2.785, 21.168], [-1.611, 2.785, 21.168], [0.007, 5.589, 21.161], [3.255, 3.712, 22.921], [0.005, 3.73, 22.921], [-3.238, 3.715, 22.92]]}, "structure_relaxed_in_r2scan": {"lattice_angstrom": [[4.858, 2.805, 0.0], [-4.858, 2.805, 0.0], [3.034, 1.7, 39.271]], "species": ["B", "B", "B", "B", "B", "B", "Mg", "Mg", "Mg", "O", "O", "O", "Mg", "Mg", "O", "O", "O", "Zn", "Zn", "Zn", "Zn", "Zn", "Zn", "O", "O", "O", "Zn", "Zn", "Zn", "O", "O", "O", "Zn", "Zn", "Zn", "O", "O", "O", "Zn", "Zn", "Zn", "O", "O", "O", "Zn", "Zn", "Zn", "O", "O", "O", "Zn", "Zn", "Zn", "O", "O", "O", "Zn", "Zn", "Zn", "O", "O", "O", "Mg", "Mg", "Mg", "B", "B", "B", "B", "B", "B", "Mg", "Mg", "Mg", "B", "B", "B", "B", "B", "B", "Mg", "Mg", "Mg", "B", "B", "B", "B", "B", "B", "Mg", "Mg", "Mg"], "cartesian_positions_angstrom": [[-4.648, 1.08, -14.661], [-1.41, 1.079, -14.66], [-1.408, 2.962, -14.648], [0.202, 0.155, -14.641], [-3.03, 0.166, -14.65], [1.831, 1.078, -14.61], [0.292, 1.959, -12.7], [-3.038, 2.119, -12.702], [3.371, 1.974, -12.658], [0.082, 0.072, -11.707], [-1.268, 2.873, -11.774], [-3.026, 0.311, -11.774], [-4.629, 0.995, -10.508], [-1.476, 1.147, -10.503], [0.017, 2.154, -9.308], [-1.101, -0.61, -9.147], [-3.009, 1.776, -9.298], [0.697, 0.427, -9.021], [-1.228, 3.2, -8.119], [2.108, 2.962, -8.135], [-1.634, 2.813, -5.734], [-0.023, -0.008, -5.193], [1.606, 2.789, -5.739], [1.619, 0.937, -4.913], [-1.646, 0.96, -4.913], [0.008, 3.713, -4.903], [1.619, 0.935, -2.929], [-1.619, 0.935, -2.929], [0.0, 3.74, -2.929], [-1.619, 2.805, -2.296], [0.0, 0.0, -2.296], [1.619, 2.805, -2.296], [-1.619, 2.805, -0.316], [0.0, 0.0, -0.316], [1.619, 2.805, -0.316], [1.619, 0.935, 0.316], [-1.619, 0.935, 0.316], [0.0, 3.74, 0.316], [1.619, 0.935, 2.296], [-1.619, 0.935, 2.296], [0.0, 3.74, 2.296], [-1.619, 2.805, 2.929], [0.0, 0.0, 2.929], [1.619, 2.805, 2.929], [-1.62, 2.802, 4.897], [-0.001, -0.003, 4.897], [1.618, 2.802, 4.897], [1.618, 0.932, 5.545], [-1.62, 0.932, 5.545], [-0.001, 3.737, 5.545], [3.237, 3.737, 7.506], [-3.24, 3.737, 7.506], [-0.002, 3.737, 7.506], [1.618, 2.802, 8.167], [-0.002, 5.607, 8.167], [-1.621, 2.802, 8.167], [-1.621, 2.798, 10.114], [1.618, 2.798, 10.114], [-0.001, 5.603, 10.114], [-0.001, 3.734, 10.81], [3.238, 3.734, 10.811], [-3.24, 3.734, 10.811], [-3.238, 3.731, 12.756], [3.24, 3.731, 12.756], [0.001, 3.731, 12.755], [0.002, 5.6, 14.241], [1.622, 2.795, 14.242], [1.62, 4.667, 14.248], [-1.617, 2.795, 14.242], [-1.618, 4.667, 14.248], [0.001, 1.862, 14.248], [3.242, 3.726, 16.035], [0.003, 3.727, 16.036], [-3.236, 3.726, 16.035], [-1.615, 4.694, 17.717], [0.004, 1.887, 17.719], [1.623, 4.694, 17.718], [1.624, 2.756, 17.722], [-1.618, 2.756, 17.722], [0.003, 5.563, 17.719], [3.243, 3.72, 19.441], [0.004, 3.723, 19.442], [-3.234, 3.72, 19.441], [-1.614, 4.654, 21.168], [0.005, 1.846, 21.167], [1.625, 4.653, 21.167], [1.626, 2.78, 21.168], [-1.618, 2.782, 21.168], [0.005, 5.588, 21.173], [3.246, 3.716, 22.922], [0.004, 3.724, 22.92], [-3.236, 3.718, 22.922]]}}, {"contact_face": "(10-11)", "contact_strains_percent": [6.2, -5.0], "area_angstrom2": 54.5, "formula": "B50Mg29O56Zn47", "electron_barrier_eV": 0.13, "hole_barrier_eV": 2.37, "interface_energy_J_per_m2": -2.58, "rough_electron_barrier_at_the_opposite_face_eV": -1.14, "depth_of_the_deepest_atom_whose_bonding_differs_from_the_bulks_angstrom": 5.2, "k_mesh": [4, 4, 1], "largest_force_eV_per_angstrom": 0.118, "relaxation_settled": true, "thickest_mixed_layer_angstrom": 2.9, "contact_atoms": 79, "contact_atoms_over_3.6_angstrom_from_the_semiconductors": 41, "structure_from_the_learned_potential": {"lattice_angstrom": [[-3.239, 5.61, 0.0], [-6.478, -5.61, 0.0], [-1.481, 0.86, 37.298]], "species": ["B", "B", "B", "B", "Mg", "Mg", "Mg", "Mg", "B", "B", "B", "B", "B", "B", "B", "O", "O", "Mg", "O", "O", "O", "B", "O", "O", "Mg", "Mg", "Mg", "O", "Zn", "O", "O", "O", "O", "Zn", "O", "O", "Zn", "Zn", "Zn", "Zn", "Zn", "Zn", "Zn", "Zn", "Zn", "Zn", "O", "O", "O", "O", "O", "O", "Zn", "Zn", "Zn", "Zn", "Zn", "Zn", "O", "O", "O", "O", "O", "O", "Zn", "Zn", "Zn", "Zn", "Zn", "Zn", "O", "O", "O", "O", "O", "O", "Zn", "Zn", "Zn", "Zn", "Zn", "Zn", "O", "O", "O", "O", "O", "O", "Zn", "Zn", "Zn", "Zn", "Zn", "Zn", "O", "O", "O", "O", "O", "O", "Zn", "Zn", "Zn", "Zn", "Zn", "Zn", "O", "O", "O", "O", "O", "O", "Zn", "Zn", "Zn", "Mg", "Zn", "Mg", "O", "O", "O", "O", "O", "B", "Zn", "B", "Mg", "Mg", "Mg", "B", "O", "B", "B", "B", "B", "B", "B", "B", "Mg", "Mg", "Mg", "Mg", "B", "B", "B", "B", "B", "B", "B", "B", "Mg", "Mg", "Mg", "Mg", "B", "B", "B", "B", "B", "B", "B", "B", "Mg", "Mg", "Mg", "Mg", "B", "B", "B", "B", "B", "B", "B", "B", "Mg", "Mg", "Mg", "Mg", "B", "B", "B", "B"], "cartesian_positions_angstrom": [[-2.001, 2.062, -14.445], [-7.703, -0.776, -14.365], [-2.759, -0.772, -14.429], [-6.881, 2.015, -14.224], [-5.094, -1.635, -14.171], [-5.988, -4.363, -14.135], [-4.234, 1.262, -14.012], [-3.51, 4.008, -14.075], [-2.761, -2.303, -13.95], [-1.848, 0.52, -13.864], [-7.536, -2.347, -13.748], [-6.858, 0.452, -13.597], [-5.712, -0.013, -12.433], [-6.795, -2.117, -12.203], [-1.268, 0.213, -12.344], [-5.488, -1.401, -12.142], [-3.798, 4.542, -12.078], [-6.635, 2.079, -11.578], [-4.783, 0.857, -11.904], [-1.648, 0.775, -11.195], [-7.398, -2.112, -10.996], [-4.374, 3.936, -10.88], [-2.458, -1.934, -10.804], [-7.806, 1.122, -10.324], [-8.538, -0.5, -10.994], [-3.428, -0.156, -10.855], [-2.071, 2.256, -9.977], [-3.398, 3.801, -9.95], [-8.044, 1.07, -8.407], [-9.711, 0.132, -7.606], [-3.332, 0.867, -9.233], [-1.669, 2.735, -7.845], [-6.461, 0.049, -7.602], [-3.369, 3.827, -7.918], [-4.822, -2.74, -7.547], [-4.924, 2.804, -7.404], [-4.767, 0.931, -7.979], [-6.5, -1.86, -7.865], [-3.232, -1.602, -7.537], [-1.955, 0.63, -7.704], [-6.479, 0.03, -5.556], [-4.854, 2.79, -5.398], [-4.871, -2.828, -5.494], [-3.244, 0.011, -5.62], [-8.116, -2.817, -5.515], [0.029, 0.044, -5.572], [-8.083, 0.934, -4.928], [-3.259, -1.868, -4.908], [-6.503, -1.863, -5.0], [-4.847, 0.906, -4.916], [-3.219, 3.773, -4.968], [-1.608, 0.946, -4.929], [-8.097, 0.935, -2.929], [-3.239, -1.87, -2.929], [-6.478, -1.87, -2.929], [-4.858, 0.935, -2.929], [-3.239, 3.74, -2.929], [-1.619, 0.935, -2.929], [-6.478, 0.0, -2.296], [-4.858, 2.805, -2.296], [-4.858, -2.805, -2.296], [-3.239, 0.0, -2.296], [-8.097, -2.805, -2.296], [0.0, 0.0, -2.296], [-6.478, 0.0, -0.316], [-4.858, 2.805, -0.316], [-4.858, -2.805, -0.316], [-3.239, 0.0, -0.316], [-8.097, -2.805, -0.316], [0.0, 0.0, -0.316], [-8.097, 0.935, 0.316], [-3.239, -1.87, 0.316], [-6.478, -1.87, 0.316], [-4.858, 0.935, 0.316], [-3.239, 3.74, 0.316], [-1.619, 0.935, 0.316], [-8.097, 0.935, 2.296], [-3.239, -1.87, 2.296], [-6.478, -1.87, 2.296], [-4.858, 0.935, 2.296], [-3.239, 3.74, 2.296], [-1.619, 0.935, 2.296], [-6.478, 0.0, 2.929], [-4.858, 2.805, 2.929], [-4.858, -2.805, 2.929], [-3.239, 0.0, 2.929], [-8.097, -2.805, 2.929], [0.0, 0.0, 2.929], [-6.469, -0.015, 4.893], [-4.848, 2.799, 4.909], [-4.86, -2.81, 4.896], [-3.236, 0.0, 4.892], [-8.107, -2.802, 4.903], [-0.015, -0.005, 4.9], [-8.095, 0.923, 5.513], [-3.239, -1.868, 5.528], [-6.478, -1.88, 5.55], [-4.855, 0.923, 5.549], [-3.238, 3.747, 5.572], [-1.628, 0.938, 5.564], [-8.072, 0.895, 7.456], [-3.236, -1.853, 7.477], [-6.489, -1.896, 7.508], [-4.852, 0.886, 7.506], [-1.652, 0.954, 7.522], [-3.226, 3.773, 7.546], [-4.868, 2.787, 8.087], [-4.838, -2.842, 8.113], [-6.475, -5.554, 8.173], [-1.629, 2.817, 8.202], [-6.484, -0.027, 8.177], [-3.232, -0.022, 8.247], [-4.801, 2.726, 10.009], [-4.873, -2.96, 10.03], [-0.185, 0.175, 10.119], [-6.483, -0.12, 10.129], [-1.601, 2.688, 10.203], [-3.27, -0.059, 10.221], [-3.302, 3.846, 10.582], [-4.896, 0.899, 10.717], [-6.375, -1.968, 10.742], [-3.288, -1.981, 10.76], [-8.075, 0.831, 10.936], [-3.31, -1.99, 12.239], [-1.646, 1.062, 12.317], [-7.803, 0.742, 12.381], [-3.774, 4.219, 12.449], [-4.94, 1.13, 12.651], [-6.157, -2.341, 12.678], [-2.689, -0.647, 13.047], [-3.318, 2.411, 13.078], [-7.039, 2.193, 13.093], [-7.92, -0.79, 13.293], [-1.963, 3.002, 13.389], [-7.475, -3.498, 14.535], [-1.887, -0.741, 14.542], [-6.7, -0.809, 14.543], [-6.034, 2.038, 14.57], [-4.181, -1.53, 14.79], [-5.103, -4.372, 14.815], [-3.368, 1.351, 14.901], [-2.8, 4.226, 15.139], [-5.741, 0.468, 15.189], [-0.986, 0.55, 15.267], [-6.452, -2.333, 15.261], [-5.075, 3.288, 15.299], [-3.977, 2.982, 16.658], [-4.687, 0.162, 16.591], [-6.399, -5.373, 16.682], [-5.462, -2.643, 16.618], [-2.22, -0.607, 16.996], [-6.281, 2.181, 16.992], [-1.385, 2.221, 17.0], [-7.019, -0.614, 16.983], [-3.754, 1.403, 17.336], [-4.529, -1.396, 17.323], [-2.984, 4.238, 17.391], [-5.351, -4.201, 17.342], [-2.682, 1.093, 18.711], [-3.487, -1.718, 18.71], [-8.354, -1.714, 18.721], [-7.533, 1.076, 18.717], [-4.238, 3.106, 19.07], [-5.026, 0.3, 19.055], [-0.173, 0.308, 19.082], [-5.814, -2.511, 19.064], [-2.513, -0.482, 19.41], [-6.573, 2.314, 19.422], [-1.696, 2.32, 19.418], [-7.368, -0.492, 19.418], [-1.446, -0.811, 20.779], [-5.503, 1.999, 20.803], [-7.09, -3.64, 20.8], [-6.294, -0.821, 20.782], [-2.991, 1.208, 21.104], [-3.766, -1.616, 21.08], [-8.667, -1.586, 21.142], [-7.852, 1.208, 21.19], [-4.533, 3.24, 21.484], [-5.375, 0.44, 21.48], [-0.498, 0.406, 21.512], [-6.168, -2.386, 21.488]]}, "structure_relaxed_in_r2scan": {"lattice_angstrom": [[-3.239, 5.61, 0.0], [-6.478, -5.61, 0.0], [-1.496, 0.853, 37.353]], "species": ["B", "B", "B", "B", "Mg", "Mg", "Mg", "Mg", "B", "B", "B", "B", "B", "B", "B", "O", "O", "Mg", "O", "O", "O", "B", "O", "O", "Mg", "Mg", "Mg", "O", "Zn", "O", "O", "O", "O", "Zn", "O", "O", "Zn", "Zn", "Zn", "Zn", "Zn", "Zn", "Zn", "Zn", "Zn", "Zn", "O", "O", "O", "O", "O", "O", "Zn", "Zn", "Zn", "Zn", "Zn", "Zn", "O", "O", "O", "O", "O", "O", "Zn", "Zn", "Zn", "Zn", "Zn", "Zn", "O", "O", "O", "O", "O", "O", "Zn", "Zn", "Zn", "Zn", "Zn", "Zn", "O", "O", "O", "O", "O", "O", "Zn", "Zn", "Zn", "Zn", "Zn", "Zn", "O", "O", "O", "O", "O", "O", "Zn", "Zn", "Zn", "Zn", "Zn", "Zn", "O", "O", "O", "O", "O", "O", "Zn", "Zn", "Zn", "Mg", "Zn", "Mg", "O", "O", "O", "O", "O", "B", "Zn", "B", "Mg", "Mg", "Mg", "B", "O", "B", "B", "B", "B", "B", "B", "B", "Mg", "Mg", "Mg", "Mg", "B", "B", "B", "B", "B", "B", "B", "B", "Mg", "Mg", "Mg", "Mg", "B", "B", "B", "B", "B", "B", "B", "B", "Mg", "Mg", "Mg", "Mg", "B", "B", "B", "B", "B", "B", "B", "B", "Mg", "Mg", "Mg", "Mg", "B", "B", "B", "B"], "cartesian_positions_angstrom": [[-1.966, 2.1, -14.45], [-7.673, -0.757, -14.362], [-2.738, -0.72, -14.427], [-6.857, 2.048, -14.228], [-5.124, -1.589, -14.146], [-5.977, -4.336, -14.108], [-4.202, 1.27, -14.003], [-3.462, 4.061, -14.096], [-2.819, -2.241, -13.989], [-1.794, 0.547, -13.858], [-7.458, -2.327, -13.735], [-6.854, 0.494, -13.574], [-5.701, 0.066, -12.444], [-6.744, -2.102, -12.177], [-1.284, 0.183, -12.341], [-5.468, -1.313, -12.085], [-3.826, 4.479, -12.094], [-6.669, 2.064, -11.569], [-4.743, 0.942, -11.947], [-1.63, 0.717, -11.156], [-7.36, -2.128, -10.968], [-4.387, 3.907, -10.882], [-2.475, -1.954, -10.789], [-7.818, 1.095, -10.311], [-8.508, -0.517, -11.07], [-3.456, -0.178, -10.906], [-2.059, 2.227, -9.992], [-3.4, 3.761, -9.964], [-8.109, 1.071, -8.42], [-9.754, 0.124, -7.611], [-3.382, 0.819, -9.243], [-1.681, 2.69, -7.894], [-6.495, 0.042, -7.619], [-3.359, 3.819, -7.946], [-4.831, -2.721, -7.564], [-4.94, 2.804, -7.43], [-4.906, 0.992, -8.136], [-6.527, -1.872, -7.912], [-3.242, -1.598, -7.522], [-2.0, 0.625, -7.712], [-6.481, 0.027, -5.576], [-4.848, 2.765, -5.422], [-4.885, -2.834, -5.51], [-3.223, -0.017, -5.597], [-8.121, -2.811, -5.526], [0.028, 0.045, -5.585], [-8.082, 0.931, -4.922], [-3.255, -1.898, -4.901], [-6.506, -1.863, -4.986], [-4.833, 0.882, -4.921], [-3.231, 3.77, -4.964], [-1.611, 0.95, -4.924], [-8.097, 0.935, -2.929], [-3.239, -1.87, -2.929], [-6.478, -1.87, -2.929], [-4.858, 0.935, -2.929], [-3.239, 3.74, -2.929], [-1.619, 0.935, -2.929], [-6.478, 0.0, -2.296], [-4.858, 2.805, -2.296], [-4.858, -2.805, -2.296], [-3.239, 0.0, -2.296], [-8.097, -2.805, -2.296], [0.0, 0.0, -2.296], [-6.478, 0.0, -0.316], [-4.858, 2.805, -0.316], [-4.858, -2.805, -0.316], [-3.239, 0.0, -0.316], [-8.097, -2.805, -0.316], [0.0, 0.0, -0.316], [-8.097, 0.935, 0.316], [-3.239, -1.87, 0.316], [-6.478, -1.87, 0.316], [-4.858, 0.935, 0.316], [-3.239, 3.74, 0.316], [-1.619, 0.935, 0.316], [-8.097, 0.935, 2.296], [-3.239, -1.87, 2.296], [-6.478, -1.87, 2.296], [-4.858, 0.935, 2.296], [-3.239, 3.74, 2.296], [-1.619, 0.935, 2.296], [-6.478, 0.0, 2.929], [-4.858, 2.805, 2.929], [-4.858, -2.805, 2.929], [-3.239, 0.0, 2.929], [-8.097, -2.805, 2.929], [0.0, 0.0, 2.929], [-6.47, -0.015, 4.895], [-4.85, 2.796, 4.914], [-4.861, -2.809, 4.897], [-3.24, -0.001, 4.894], [-8.111, -2.797, 4.908], [-0.021, -0.002, 4.905], [-8.096, 0.923, 5.497], [-3.24, -1.87, 5.518], [-6.478, -1.88, 5.538], [-4.858, 0.92, 5.544], [-3.245, 3.748, 5.557], [-1.636, 0.942, 5.547], [-8.08, 0.897, 7.449], [-3.234, -1.862, 7.478], [-6.484, -1.897, 7.509], [-4.855, 0.883, 7.515], [-1.668, 0.966, 7.518], [-3.24, 3.781, 7.551], [-4.869, 2.779, 8.074], [-4.838, -2.843, 8.098], [-6.49, -5.546, 8.127], [-1.633, 2.829, 8.167], [-6.492, -0.025, 8.165], [-3.236, -0.032, 8.231], [-4.797, 2.72, 10.014], [-4.867, -2.975, 10.031], [-0.223, 0.227, 10.08], [-6.497, -0.112, 10.123], [-1.603, 2.728, 10.172], [-3.274, -0.09, 10.213], [-3.309, 3.881, 10.521], [-4.896, 0.886, 10.687], [-6.36, -1.957, 10.71], [-3.278, -2.01, 10.727], [-8.105, 0.816, 10.904], [-3.288, -2.009, 12.214], [-1.75, 1.064, 12.184], [-7.806, 0.737, 12.362], [-3.727, 4.228, 12.413], [-4.952, 1.075, 12.632], [-6.193, -2.369, 12.646], [-2.653, -0.658, 13.005], [-3.32, 2.38, 13.001], [-7.048, 2.184, 13.078], [-7.91, -0.788, 13.278], [-1.987, 2.938, 13.401], [-7.53, -3.494, 14.593], [-1.874, -0.758, 14.522], [-6.708, -0.788, 14.525], [-6.047, 2.042, 14.558], [-4.197, -1.528, 14.768], [-5.135, -4.364, 14.809], [-3.349, 1.345, 14.886], [-2.74, 4.202, 15.142], [-5.705, 0.467, 15.23], [-0.976, 0.518, 15.333], [-6.45, -2.341, 15.292], [-5.025, 3.262, 15.328], [-3.973, 2.97, 16.658], [-4.681, 0.172, 16.596], [-6.406, -5.398, 16.701], [-5.459, -2.643, 16.621], [-2.231, -0.6, 17.025], [-6.287, 2.18, 17.005], [-1.375, 2.212, 17.039], [-7.015, -0.627, 17.001], [-3.727, 1.397, 17.39], [-4.505, -1.402, 17.381], [-2.956, 4.218, 17.43], [-5.339, -4.213, 17.394], [-2.694, 1.105, 18.747], [-3.508, -1.699, 18.732], [-8.35, -1.715, 18.752], [-7.532, 1.079, 18.739], [-4.231, 3.111, 19.115], [-5.033, 0.316, 19.108], [-0.151, 0.302, 19.128], [-5.814, -2.502, 19.112], [-2.498, -0.471, 19.489], [-6.55, 2.315, 19.487], [-1.673, 2.328, 19.491], [-7.361, -0.482, 19.489], [-1.463, -0.79, 20.808], [-5.521, 2.026, 20.84], [-7.087, -3.621, 20.843], [-6.294, -0.802, 20.834], [-2.969, 1.224, 21.175], [-3.755, -1.612, 21.13], [-8.654, -1.569, 21.204], [-7.858, 1.224, 21.245], [-4.53, 3.272, 21.572], [-5.373, 0.465, 21.555], [-0.464, 0.414, 21.572], [-6.151, -2.348, 21.54]]}}], "notes_on_the_results": {"notes": ["in cell 2 one or more of the contact's atoms have at least four O neighbours, as in their oxide, which the mixed layer's thickness can miss; the barrier is that of this reacted interface", "in cells 1 and 2 the two interfaces together hold much more O than the semiconductor's formula gives, as the search could add and remove atoms; a real contact with less O to draw on could have another barrier", "at electron barriers under 0.37 eV the Fermi level is inside r²SCAN's own conduction band, whose electrons may hold the barrier up", "in 1 of its 2 cells the two crystals have mixed, so the interface isn't abrupt: the barrier there is that of the mixed layer found, and not of the contact's own crystal and face, and the interface energy includes the heat of that reaction, as far as this thin cell and short search let it go", "the search could add or remove atoms at the chemical potentials given, as if from a reservoir, and the interface energy includes what that gained; had the two crystals been their only source, with pure elements left over, the same cells would give −0.60 J/m², or less if those elements reacted in turn"]}, "run_times": ["structure search with the learned potential PET-MAD, 5 runs (92 to 252 atoms): 584 to 1,063 s each on 16 vCPUs (AMD EPYC).", "r²SCAN relaxation in our DFT code, 2 runs (92 to 182 atoms): 117 to 321 s each on 16 vCPUs (Intel Xeon).", "r²SCAN single point in our DFT code (92 atoms): 233 s on 16 vCPUs (Intel Xeon).", "r²SCAN single point in our DFT code (182 atoms): 208 s on 16 vCPUs (Intel Xeon)."]}